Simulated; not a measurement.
{"formula": "Sc6RuCu5", "space_group": "Cmmm", "property": "plasma frequency and Fermi velocity", "method": {"name": "r²SCAN", "program": "The DFT code and BoltzTraP2 26.3.1", "known_error": "In our tests on 28 metals, its plasma frequencies missed the measured ones by 13% in the median and were mostly too high, most of all in the magnets Fe and FeSn, at 1.7 and 2.6 times the measured."}, "notes": ["BoltzTraP2 interpolated the bands from 8700 irreducible k-points. The sums over the Fermi surface are at 300 K, without spin–orbit coupling. The plasma frequency is Drude's, unscreened. All electrons are taken to have one mean free path λ, which isn't calculated. Correlations that make electrons heavier are left out."], "values": {"plasma_frequency_eV": 4.54, "rms_fermi_velocity_1e5_m_per_s": 4.32, "resistivity_times_mean_free_path_1e-16_ohm_m2": 10.9, "lowest_plasma_frequency_eV": 4.24, "highest_plasma_frequency_eV": 4.84, "resistivity_times_mean_free_path_along_best_axis_1e-16_ohm_m2": 9.97, "resistivity_times_mean_free_path_along_worst_axis_1e-16_ohm_m2": 12.2}, "structure": {"cell": {"a": 4.582, "b": 13.765, "c": 6.413}, "sites": [["Sc", "4k", 0, 0, 0.246], ["Sc", "8n", 0, 0.335, 0.2471], ["Ru", "2b", 0.5, 0, 0], ["Cu", "2c", 0.5, 0, 0.5], ["Cu", "4i", 0, 0.1631, 0], ["Cu", "4j", 0, 0.1658, 0.5]], "relaxed_in": "r²SCAN", "starting_structure": "a calculated one from the Alexandria database"}, "ground_state": {"method": "r²SCAN", "program": "dft", "energy_above_hull_meV_per_atom": 5, "magnetic_order": "none"}, "notes_on_the_results": {"notes": ["The plasma frequency is 4.84 eV along c, 4.53 along a and 4.24 along b, with a root mean square of 4.54. On their own k-mesh, these sums have 0.71 states per eV and atom at the Fermi level.", "The resistivity times λ is 9.97 × 10⁻¹⁶ Ω m² along c, 10.7 along a and 12.2 along b, with a harmonic mean of 10.9."]}, "run_times": {"this_property": ["r²SCAN single point with band energies, 24 runs (12 atoms, 216 k-points): from 10 s (bands at 80 k-points) to 44 s (bands at 870 k-points) on 16 vCPUs, summing to 11 min.", "BoltzTraP2, band interpolation and Boltzmann transport, 4 runs (12 atoms, 9 bands): from 5 s (192 irreducible k-points) to 13 s (1,197 irreducible k-points) on 4 vCPUs (Intel Xeon), summing to 30 s.", "BoltzTraP2, band interpolation and Boltzmann transport, 2 runs (12 atoms, 9 bands): 32 s (3,210 irreducible k-points) and 4.7 min (8,700 irreducible k-points) on 32 vCPUs.", "Together these used 5.8 vCPU-hours."]}}